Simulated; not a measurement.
{"formula": "BaSr2AlO4F", "space_group": "I4/mcm", "property": "point defect", "of": {"defect": "interstitial H"}, "method": {"name": "r²SCAN supercell at one k-point, searched from several starting structures in PBEsol, relaxed in VASP, given its energies by single points in our DFT code, corrected for its size, and set against HSE06's band edges", "program": "VASP 6.6.1 for the supercells' structures, with our DFT code for their energies, our DFT code for the band edges and the permittivity, and pydefect 0.10.1 for the correction", "known_error": "Hydrogen's levels were 0.07 eV from measured ones on average in eight semiconductors, though in wide gaps it came out deep where a shallow state is also seen; formation energies were 0.5 eV off for Schottky and Frenkel pairs, nearly all in halides, and a like calculation of neutral oxygen vacancies was 0.8 eV off. All those tests but the oxygen vacancies' had VASP's energies for the supercells, and not our DFT code's. The cells weren't relaxed again in our DFT code, which would usually change the energies only slightly."}, "notes": ["Charges from +1 to −1 were calculated, in a supercell of 72 atoms whose images lie 9.8 Å apart. There, at one mean-value k-point, away from Γ, VASP relaxed eleven defect structures with PBEsol, and then, with r²SCAN, the best at each charge that the defect held. A relaxation stops, often at its first step in the second functional, once it is predicted to gain under 4 meV more in the first or 8 meV in the second, and that gain is counted. One that runs out of steps may have up to 50 meV left. The size correction (after Kumagai and Oba) uses a static permittivity of 12.2 to 13.9 by axis.", "Only its likeliest places were calculated, so a lower one may have been missed. Only the nearest neighbours are listed, so longer bonds may be left out. HSE06 often makes so wide a gap too narrow, by a few tenths of an eV or, in the widest, by over 2 eV, so levels may lie further from one edge or both than is given, and one just inside the true gap may be missed. The edges' error also passes into the formation energies of charged states, and of those with a shallow or localised carrier.", "The remaining notes are on the crystal's structure and ground state.", "The gap in r²SCAN is typically 20 to 30% too narrow, by our tests."], "structure": {"cell": {"a": 6.901, "c": 11.206}, "sites": [["Ba", "4a", 0, 0, 0.25], ["Sr", "8h", 0.1688, 0.6688, 0], ["Al", "4b", 0, 0.5, 0.25], ["O", "16l", 0.1385, 0.6385, 0.3535], ["F", "4c", 0, 0, 0]], "relaxed_in": "r²SCAN", "starting_structure": "a calculated one from the Materials Cloud three-dimensional crystals database, as copied in the data set Massive Atomic Diversity"}, "values": {"host_band_gap_eV": 6.12, "stable_charges": [1, -1], "transition_levels": [{"charges": "+1/-1", "above_valence_band_eV": 4.08, "below_conduction_band_eV": 2.03}], "formation_energy_with_fermi_level_at_valence_band_top_eV": {"+1": -1.9, "-1": 6.26}, "formation_energy_with_fermi_level_in_mid_gap_eV": 1.16, "growth_for_these_energies": {"favours_the_defect": "most", "chemical_potentials_from_elements_at_0_K_eV": {"H": -0.71}, "in_equilibrium_with": ["H₂ gas at 1000 K and 1 bar"]}}, "ground_state": {"method": "r²SCAN", "program": "our DFT code", "energy_above_hull_meV_per_atom": 0, "magnetic_order": "none"}, "notes_on_the_results": {"notes": ["Aligned by the mean electrostatic potential, HSE06's valence-band top lies 0.78 eV below r²SCAN's, and its conduction-band bottom 0.18 eV above r²SCAN's, whose gap is 5.16 eV with the supercell's settings. Unless it is said below, a deep level stays put while those edges move, so its depth changes by that edge's shift.", "The formation energies and levels are from single points in our DFT code with r²SCAN, at the same k-point, on the structures that VASP relaxed: the perfect cell's and the defect's at charges of +1, 0 and −1. The elements' energies are our DFT code's too, as the chemical potentials are. The structures, the spins and the orbitals that decide which states count are VASP's. So are r²SCAN's own gap and band edges above.", "The level (+1/−1) takes more than one electron at once (negative U), and there the charge 0 lies 1.16 eV higher.", "At a charge of +1, it has 1 O at 1.07 Å. At a charge of −1, it has 1 Al at 1.67 Å and 1 Sr at 2.10 Å.", "With the Fermi level at the valence-band top, the formation energy is 3.34 eV at a charge of 0. By these runs that charge is never stable.", "H₂ is taken as no richer than at 1000 K and 1 bar, and all else is at 0 K. Steam and hydrogen's other gaseous compounds are counted only as solids at 0 K, so in a crystal that hydrogen reduces easily the true formation energy is higher. With the Fermi level less than 1.90 eV above the valence-band top its energy is below zero, so it would form until it had pushed the Fermi level back."]}, "run_times": {"this_property": ["Our DFT code, r²SCAN single point, 5 runs: from 8 s (18 atoms, 32 k-points) to 42 s (73 atoms, 1 k-point, spin-polarised) on 4 vCPUs, summing to 1.9 min.", "Our DFT code, HSE06 single point with band energies (18 atoms, 3×3×3 k-mesh, bands at 2 k-points): 40 s on 16 vCPUs (AMD EPYC).", "Our DFT code, r²SCAN single point with band energies (18 atoms, 75 k-points, bands at 4 k-points): 9 s on 4 vCPUs (AMD EPYC).", "Our DFT code, r²SCAN DFPT Γ-point phonons, permittivity and Born charges with their ground state (18 atoms, 32 k-points, further k-points of its own for the field's response): 32 s on 16 vCPUs (AMD EPYC).", "pydefect, finite-size charge corrections, 11 runs: 2 to 3 s each on 4 vCPUs (AMD EPYC), summing to 32 s.", "Its runs, timed or not, include those on the perfect crystal, and any on an element, but not those behind its hull of competing phases."]}}